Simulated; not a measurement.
{"molecule": "IrOF2", "what": "How difluorooxoiridium ionises, takes up an electron and breaks into ions, in the gas", "formula": "F2IrO", "about": "Each species is calculated as one molecule in vacuum, in its lowest form found. Molecules are chosen to fill series, and some have never been made.", "series": ["The ions of MOF2, in the gas", "The ions of Ir(O)X2, in the gas", "The ions of IrOₙF2, in the gas", "The ions of IrOFₙ, in the gas", "Ions by the loss of O from MOF2, in the gas", "Ions by the loss of O from Ir(O)X2, in the gas", "Ions by the loss of O from IrOFₙ, in the gas", "Ions by the loss of F from MOF2, in the gas", "Ions by the loss of X from Ir(O)X2, in the gas", "Ions by the loss of F from IrOₙF2, in the gas", "Ions by the loss of F from IrOFₙ, in the gas"], "method": {"program": "PySCF 2.15.1, with density fitting. Our own code converges most of its orbitals, by direct minimisation, moves the atoms, and does some of its sums in a faster order.", "structures": "Relaxed in ωB97X-D3(BJ) and def2-TZVP (def2-SVP on C and H past 12 atoms), with core potentials beyond Kr, and with diffuse s and p functions for an anion. Differences of its forces gave the harmonic vibrations. Hirshfeld's charges and spins rest on spherical, spin-restricted Hartree–Fock atoms in their ground configurations, with fractional fillings.", "search": "A neutral's shapes, conformers and spins were searched with the learned potential OrbMol-v2, and then with DFT. Each ion was relaxed in its likely spins, first in def2-SVP, from the neutral's structure, from forms that the potential proposed and, with up to 8 atoms, from stretched and bent ones. It's the lowest form that any start reached, even if its bonds changed. Other isomers weren't searched for, and may lie lower.", "energies": "Differences of single points on those structures, with all electrons and scalar relativity (X2C), in x2c-TZVPPall with diffuse s, p and d functions (on H, x2c-TZVPall with a diffuse s). Each electronic state is the lowest found in ωB97X-D3(BJ), and the other methods start from it. Open shells are unrestricted, and so is a singlet where that was found to lower it. The main method is ωB97M-V, whose VV10 term is added after convergence, and B2GP-PLYP is a double hybrid. Each species has the spin that is lowest in ωB97M-V, unless all three other functionals put another lower. PBE0, and r²SCAN more so, tend to spread a hole or an extra electron too widely, which makes such ions too stable. An anion counts only if it holds its electron, in ωB97M-V and at its own structure, since the energy of one that doesn't depends on the basis.", "CCSD(T)": "On BHandHLYP's determinant of the same state, in x2c-QZVPPall with diffuse s to f functions (on H, x2c-TZVPPall with diffuse s and p). The empty orbitals are cut to the natural ones with fillings over about 10⁻⁴, and MP2 adds the rest. The valence is correlated, with the outer core of groups 1 to 12 and the filled d shell of groups 13 and 14. It isn't extrapolated to a complete basis.", "shared_terms": "Every method's value includes the same spin–orbit shift, from two-component X2C with Boettger's screening, in a split-valence basis, with 30% exact and 70% non-collinear Slater exchange, whose spin part is scaled where a transition metal's spin would otherwise change. In tests that scaling itself lowered a state by up to 0.14 eV (2% of an ionisation energy), and which states had it isn't recorded. The shift can also miss much of a degenerate level's lowering, which matters most in small radicals of heavy metals. Adiabatic values and thresholds are for 0 K, with the same unscaled zero-point energies. Vertical ones have none. An affinity is positive where the anion lies below the neutral.", "neutrals_whose_search_was_refined_in_PBE0-D3(BJ)_in_dft": ["IrF2"]}, "checks_against_measurements": ["On 24 measured vertical ionisation energies of transition metals' compounds (d⁰ and d¹⁰ halides and oxides, metallocenes and two carbonyls), ωB97M-V is off by a mean of 0.22 eV (2.3%), which passes the limit of 5% that was set beforehand, as do its trends. It had no case like this one, so this counts as unchecked.", "On 23 measured adiabatic ionisation energies of transition metals' compounds (small oxides, carbonyls, Cp compounds and three monofluorides), ωB97M-V is off by a mean of 0.22 eV (2.9%), which passes the limit of 5% that was set beforehand, as do its trends. It had no case like this one, so this counts as unchecked.", "On 36 measured adiabatic electron affinities of transition metals' compounds (mostly oxides and carbonyls, with only two halides), ωB97M-V is off by a mean of 0.20 eV (9.8%), which passes the limit of 12% that was set beforehand, as do its trends. It had no case like this one, so this counts as unchecked.", "On 14 measured vertical detachment energies (two thirds of them of metal halides' closed-shell anions), ωB97M-V is off by a mean of 0.13 eV (2.7%), but that is too few to judge. It gave no value for 1 more. Its mean signed error is -2.0%, and its largest is 0.22 eV. Its differences between related molecules are 17% off, and 5 of the 5 that are clearly not zero have the right sign. The other methods' mean errors are PBE0-D3(BJ) 11.1% on 14, r²SCAN-D4 15.0% on 14, B2GP-PLYP-D3(BJ) 5.4% on 14, CCSD(T) 1.2% on 14.", "On 16 measured thresholds of dissociative ionisation (of halomethanes, three hydrides and three carbonyls), ωB97M-V is off by a mean of 0.25 eV (2.1%), which passes the limit of 3% that was set beforehand, as do its trends. It had no case like this one, so this counts as unchecked.", "Vertical affinities and the other thresholds have no check of their own."], "check_of_the_search": "120 of these molecules, of up to 25 atoms, were drawn at random and calculated again from other starts, with twice the search. Of 63 main-group ones, 59 kept their ionisation energies and adiabatic affinity within 0.05 eV (about 0.5% of an ionisation energy), and in 1 a value changed by over 0.2 eV or only one search found the ion. Of 57 with a transition metal, 54 kept their ionisation energies and adiabatic affinity within 0.05 eV (about 0.5% of an ionisation energy), and in none a value changed by over 0.2 eV or only one search found the ion.", "check_in_a_second_code": "Psi4 1.11 repeated ωB97M-V's single points for 56 small molecules drawn at random, from its own first guess and with no search for the electronic state. Of 99 adiabatic ionisation energies and affinities, 88 agree within 0.02 eV (about 0.2% of an ionisation energy, or 1% of an affinity), and 9 differ by over 0.1 eV. In 8 of those Psi4's total energies are the higher, as they would be if it stopped in a higher state. The median difference is 0.3 meV. ", "doubts": ["Some of these results are doubtful; see the notes after them."], "ionisation": {"vertical_ionisation_energy": {"eV": {"ωB97M-V": 10.83, "PBE0-D3(BJ)": 10.78, "r²SCAN-D4": 10.44, "B2GP-PLYP-D3(BJ)": 10.35, "CCSD(T)": 10.48}, "agreement": "They agree on its sign, and span 0.48 eV (4% of ωB97M-V's).", "of_which_eV": {"spin–orbit": -0.11}}, "adiabatic_ionisation_energy": {"eV": {"ωB97M-V": 10.53, "PBE0-D3(BJ)": 10.49, "r²SCAN-D4": 10.3, "B2GP-PLYP-D3(BJ)": 10.28, "CCSD(T)": 10.38}, "agreement": "They agree on its sign, and span 0.25 eV (2% of ωB97M-V's).", "of_which_eV": {"zero-point": 0.02, "spin–orbit": -0.03}}, "the_ion's_relaxation_from_the_neutral's_structure_in_ωB97M-V_eV": -0.39, "the_orbital_that_is_emptied_in_ωB97M-V": {"percent_on": {"Ir 5d": 55, "O 2p": 38, "F 2p": 6}, "rms_radius_Å": 1.3, "without_that_electron_it_is_a": "singlet"}}, "attachment": {"vertical_electron_affinity": {"eV": {"ωB97M-V": 2.17, "PBE0-D3(BJ)": 2.02, "r²SCAN-D4": 1.83, "B2GP-PLYP-D3(BJ)": 2.0, "CCSD(T)": 2.12}, "agreement": "They agree on its sign, and span 0.34 eV (16% of ωB97M-V's).", "of_which_eV": {"spin–orbit": 0.23}}, "adiabatic_electron_affinity": {"eV": {"ωB97M-V": 2.97, "PBE0-D3(BJ)": 2.86, "r²SCAN-D4": 2.81, "B2GP-PLYP-D3(BJ)": 2.82, "CCSD(T)": 2.94}, "agreement": "They agree on its sign, and span 0.16 eV (5% of ωB97M-V's).", "of_which_eV": {"zero-point": 0.02, "spin–orbit": 0.05}}, "anion's_vertical_detachment_energy": {"eV": {"ωB97M-V": 3.51, "PBE0-D3(BJ)": 3.45, "r²SCAN-D4": 3.24, "B2GP-PLYP-D3(BJ)": 3.41, "CCSD(T)": 3.46}, "agreement": "They agree on its sign, and span 0.27 eV (8% of ωB97M-V's).", "of_which_eV": {"spin–orbit": -0.18}}, "the_ion's_relaxation_from_the_neutral's_structure_in_ωB97M-V_eV": -0.95, "the_extra_electron's_orbital_in_the_relaxed_anion_in_ωB97M-V": {"percent_on": {"Ir 5d": 42, "Ir 6s": 27, "O 2p": 16, "F 2p": 13}, "rms_radius_Å": 1.5, "without_that_electron_it_is_a": "doublet"}}, "breaking": {"a_threshold_is": "The least energy that an electron has to bring, for two parts at rest in their lowest forms. An ion can appear later than that, since no barrier or rate of breaking is calculated, and attachment happens only at the molecule's resonances, which aren't calculated either. A negative threshold means that the step gives out energy. To break a bond into neutrals or an ion pair, an electron usually has to excite the molecule first, which can take several eV more than the energy given. Only the breaks that are listed were calculated, and another, such as one within a ligand or the loss of H2 or HX, may need less.", "breaks": [{"parts": [{"species": "IrF2", "name": "iridium difluoride", "spins": {"IrF2": "quartet", "IrF2⁺": "quintet", "IrF2⁻": "triplet"}, "in_ωB97M-V_eV": {"adiabatic ionisation energy": 10.7, "adiabatic electron affinity": 2.5}}, {"species": "O", "name": "oxygen atom", "spins": {"O": "triplet", "O⁺": "quartet", "O⁻": "doublet"}, "in_ωB97M-V_eV": {"adiabatic ionisation energy": 13.79, "adiabatic electron affinity": 1.47}}], "thresholds": [{"bond dissociation energy at 0 K": "IrOF2 → IrF2 + O", "eV": {"ωB97M-V": 3.85, "PBE0-D3(BJ)": 4.11, "r²SCAN-D4": 4.85, "B2GP-PLYP-D3(BJ)": 4.42, "CCSD(T)": 4.23}, "agreement": "They agree on its sign, and span 1.00 eV (26% of ωB97M-V's).", "of_which_eV": {"zero-point": -0.08, "spin–orbit": -0.32}}, {"dissociative ionisation": "e⁻ + IrOF2 → IrF2⁺ + O + 2 e⁻", "eV": {"ωB97M-V": 14.55, "PBE0-D3(BJ)": 14.57, "r²SCAN-D4": 14.96, "B2GP-PLYP-D3(BJ)": 14.98, "CCSD(T)": 14.76}, "agreement": "They agree on its sign, and span 0.43 eV (3% of ωB97M-V's).", "of_which_eV": {"zero-point": -0.07, "spin–orbit": -0.27}, "dissociation_energy_of_IrOF2⁺_into_these_in_ωB97M-V_eV": 4.02}, {"dissociative ionisation": "e⁻ + IrOF2 → IrF2 + O⁺ + 2 e⁻", "eV": {"ωB97M-V": 17.64, "PBE0-D3(BJ)": 17.94, "r²SCAN-D4": 18.54, "B2GP-PLYP-D3(BJ)": 18.07, "CCSD(T)": 17.73}, "agreement": "They agree on its sign, and span 0.90 eV (5% of ωB97M-V's).", "of_which_eV": {"zero-point": -0.08, "spin–orbit": -0.32}, "dissociation_energy_of_IrOF2⁺_into_these_in_ωB97M-V_eV": 7.11}, {"dissociative attachment": "e⁻ + IrOF2 → IrF2⁻ + O", "eV": {"ωB97M-V": 1.35, "PBE0-D3(BJ)": 1.56, "r²SCAN-D4": 2.05, "B2GP-PLYP-D3(BJ)": 1.7, "CCSD(T)": 1.45}, "agreement": "They agree on its sign, and span 0.70 eV (52% of ωB97M-V's).", "of_which_eV": {"zero-point": -0.09, "spin–orbit": -0.03}, "dissociation_energy_of_IrOF2⁻_into_these_in_ωB97M-V_eV": 4.33}, {"dissociative attachment": "e⁻ + IrOF2 → IrF2 + O⁻", "eV": {"ωB97M-V": 2.38, "PBE0-D3(BJ)": 2.74, "r²SCAN-D4": 3.36, "B2GP-PLYP-D3(BJ)": 3.05, "CCSD(T)": 2.84}, "agreement": "They agree on its sign, and span 0.98 eV (41% of ωB97M-V's).", "of_which_eV": {"zero-point": -0.08, "spin–orbit": -0.32}, "dissociation_energy_of_IrOF2⁻_into_these_in_ωB97M-V_eV": 5.36}, {"ion pair": "e⁻ + IrOF2 → IrF2⁺ + O⁻ + e⁻", "eV": {"ωB97M-V": 13.08, "PBE0-D3(BJ)": 13.2, "r²SCAN-D4": 13.47, "B2GP-PLYP-D3(BJ)": 13.61, "CCSD(T)": 13.37}, "agreement": "They agree on its sign, and span 0.53 eV (4% of ωB97M-V's).", "of_which_eV": {"zero-point": -0.07, "spin–orbit": -0.27}}]}, {"parts": [{"species": "IrOF", "name": "fluorooxoiridium", "spins": {"IrOF": "singlet", "IrOF⁺": "doublet", "IrOF⁻": "doublet"}, "in_ωB97M-V_eV": {"adiabatic ionisation energy": 10.57, "adiabatic electron affinity": 2.49}}, {"species": "F", "name": "fluorine atom", "spins": {"F": "doublet", "F⁺": "triplet", "F⁻": "singlet"}, "in_ωB97M-V_eV": {"adiabatic ionisation energy": 17.43, "adiabatic electron affinity": 3.34}}], "thresholds": [{"bond dissociation energy at 0 K": "IrOF2 → IrOF + F", "eV": {"ωB97M-V": 3.27, "PBE0-D3(BJ)": 3.35, "r²SCAN-D4": 3.58, "B2GP-PLYP-D3(BJ)": 3.08, "CCSD(T)": 2.98}, "agreement": "They agree on its sign, and span 0.60 eV (18% of ωB97M-V's).", "of_which_eV": {"zero-point": -0.06, "spin–orbit": -0.17}}, {"dissociative ionisation": "e⁻ + IrOF2 → IrOF⁺ + F + 2 e⁻", "eV": {"ωB97M-V": 13.84, "PBE0-D3(BJ)": 13.89, "r²SCAN-D4": 14.16, "B2GP-PLYP-D3(BJ)": 13.89, "CCSD(T)": 13.67}, "agreement": "They agree on its sign, and span 0.49 eV (4% of ωB97M-V's).", "of_which_eV": {"zero-point": -0.06, "spin–orbit": 0.01}, "dissociation_energy_of_IrOF2⁺_into_these_in_ωB97M-V_eV": 3.3}, {"dissociative ionisation": "e⁻ + IrOF2 → IrOF + F⁺ + 2 e⁻", "eV": {"ωB97M-V": 20.7, "PBE0-D3(BJ)": 20.78, "r²SCAN-D4": 21.1, "B2GP-PLYP-D3(BJ)": 20.45, "CCSD(T)": 20.31}, "agreement": "They agree on its sign, and span 0.79 eV (4% of ωB97M-V's).", "of_which_eV": {"zero-point": -0.06, "spin–orbit": -0.16}, "dissociation_energy_of_IrOF2⁺_into_these_in_ωB97M-V_eV": 10.17}, {"dissociative attachment": "e⁻ + IrOF2 → IrOF⁻ + F", "eV": {"ωB97M-V": 0.78, "PBE0-D3(BJ)": 0.86, "r²SCAN-D4": 1.16, "B2GP-PLYP-D3(BJ)": 0.77, "CCSD(T)": 0.6}, "agreement": "They agree on its sign, and span 0.56 eV (72% of ωB97M-V's).", "of_which_eV": {"zero-point": -0.08, "spin–orbit": -0.21}, "dissociation_energy_of_IrOF2⁻_into_these_in_ωB97M-V_eV": 3.76}, {"dissociative attachment": "e⁻ + IrOF2 → IrOF + F⁻", "eV": {"ωB97M-V": -0.07, "PBE0-D3(BJ)": 0.13, "r²SCAN-D4": 0.29, "B2GP-PLYP-D3(BJ)": -0.27, "CCSD(T)": -0.36}, "agreement": "They disagree on its sign, and span 0.65 eV (929% of ωB97M-V's).", "of_which_eV": {"zero-point": -0.06, "spin–orbit": -0.16}, "dissociation_energy_of_IrOF2⁻_into_these_in_ωB97M-V_eV": 2.91}, {"ion pair": "e⁻ + IrOF2 → IrOF⁺ + F⁻ + e⁻", "eV": {"ωB97M-V": 10.5, "PBE0-D3(BJ)": 10.67, "r²SCAN-D4": 10.88, "B2GP-PLYP-D3(BJ)": 10.54, "CCSD(T)": 10.33}, "agreement": "They agree on its sign, and span 0.55 eV (5% of ωB97M-V's).", "of_which_eV": {"zero-point": -0.06, "spin–orbit": 0.02}}]}], "notes": ["In ωB97M-V the lowest dissociative ionisation here is e⁻ + IrOF2 → IrOF⁺ + F + 2 e⁻, at 13.84 eV. It's the lowest in the other methods too.", "In ωB97M-V the lowest dissociative attachment here is e⁻ + IrOF2 → IrOF + F⁻, at -0.07 eV. It's the lowest in the other methods too."]}, "structures": [{"species": "IrOF2", "spin": "doublet", "⟨S²⟩_in_ωB97M-V": 0.76, "spins_relaxed": ["doublet", "quartet", "sextet"], "starts_relaxed": {"by the learned potential": 30, "by DFT": 16}, "in_ωB97X-D3(BJ)": {"parts": [{"part": "Ir", "count": 1, "Hirshfeld_charge_e": 0.56, "Hirshfeld_spin": 0.59}, {"part": "O", "count": 1, "distances_Å": {"Ir–O": 1.653}, "Hirshfeld_charge_e": -0.17, "Hirshfeld_spin": 0.37}, {"part": "F", "count": 2, "distances_Å": {"Ir–F": 1.849}, "Hirshfeld_charge_e": -0.2, "Hirshfeld_spin": 0.02}], "angles_degrees": {"F–Ir–F": [118], "F–Ir–O": [121]}, "zero_point_energy_eV": 0.188, "harmonic_wavenumbers_cm⁻¹": "159 202 207 680 682 1098", "atoms_Å": "Ir 0.000 0.000 0.000; O -1.562 -0.535 -0.085; F 0.981 -0.160 1.558; F 0.819 0.777 -1.463"}}, {"species": "IrOF2⁺", "spin": "singlet", "spins_relaxed": ["singlet", "triplet", "quintet"], "electronic_energies_of_other_low_spins_over_this_one_eV": {"triplet": {"ωB97M-V": 0.33, "PBE0-D3(BJ)": 0.2, "r²SCAN-D4": 0.11, "B2GP-PLYP-D3(BJ)": 0.58}}, "starts_relaxed": {"by the learned potential": 44, "by DFT": 17}, "in_ωB97X-D3(BJ)": {"parts": [{"part": "Ir", "count": 1, "Hirshfeld_charge_e": 1.01}, {"part": "O", "count": 1, "distances_Å": {"Ir–O": 1.595}, "Hirshfeld_charge_e": 0.07}, {"part": "F", "count": 2, "distances_Å": {"Ir–F": 1.794}, "Hirshfeld_charge_e": -0.04}], "angles_degrees": {"F–Ir–F": [103], "F–Ir–O": [128]}, "zero_point_energy_eV": 0.205, "harmonic_wavenumbers_cm⁻¹": "162 187 216 743 781 1214", "atoms_Å": "Ir 0.000 0.000 0.000; O -1.495 -0.550 -0.086; F 1.128 -0.046 1.394; F 0.958 0.812 -1.281"}}, {"species": "IrOF2⁻", "spin": "triplet", "⟨S²⟩_in_ωB97M-V": 2.01, "spins_relaxed": ["singlet", "triplet", "quintet"], "electronic_energies_of_other_low_spins_over_this_one_eV": {"singlet": {"ωB97M-V": 0.15, "PBE0-D3(BJ)": 0.17, "r²SCAN-D4": 0.18, "B2GP-PLYP-D3(BJ)": 0.21, "note": "This is a mixture of spins (⟨S²⟩ is 0.79 in ωB97M-V), so the pure singlet's gap may differ much."}}, "starts_relaxed": {"by the learned potential": 44, "by DFT": 18}, "in_ωB97X-D3(BJ)": {"parts": [{"part": "Ir", "count": 1, "Hirshfeld_charge_e": 0.12, "Hirshfeld_spin": 1.4}, {"part": "O", "count": 1, "distances_Å": {"Ir–O": 1.717}, "Hirshfeld_charge_e": -0.41, "Hirshfeld_spin": 0.39}, {"part": "F", "count": 2, "distances_Å": {"Ir–F": 1.943}, "Hirshfeld_charge_e": -0.36, "Hirshfeld_spin": 0.1}], "angles_degrees": {"F–Ir–F": [86], "F–Ir–O": [137]}, "zero_point_energy_eV": 0.163, "harmonic_wavenumbers_cm⁻¹": "124 237 238 508 570 958", "atoms_Å": "Ir 0.000 0.000 0.000; O -1.659 -0.437 -0.065; F 1.426 -0.036 1.319; F 1.318 0.760 -1.209"}}], "notes_on_the_results": {"doubts": ["ωB97M-V is 0.46 eV from CCSD(T) for e⁻ + IrOF2 → IrF2 + O⁻ (and over 0.35 eV for 2 more thresholds), so the main value is unsure.", "CCSD(T) is unsure, since its triples move it by 0.79 eV for e⁻ + IrOF2 → IrF2 + O⁺ + 2 e⁻ (and over 0.6 eV for 3 more thresholds).", "The spin–orbit shift, which is only rough for a transition metal's ions, is 0.32 eV for e⁻ + IrOF2 → IrF2 + O⁻ (and over 0.3 eV for 2 more thresholds).", "In the reference determinant of B2GP-PLYP-D3(BJ), IrOF⁺ is a mixture of spins (⟨S²⟩ is 0.90, against 0.75 for a pure doublet), which makes B2GP-PLYP-D3(BJ) less sure.", "In the reference determinant of CCSD(T), IrOF2 at the anion's structure is a mixture of spins (⟨S²⟩ is 1.01, against 0.75 for a pure doublet), which makes CCSD(T) less sure.", "In r²SCAN-D4, IrOF2 at the anion's structure slid away from the electronic state that it started in."]}, "run_times": ["search over shapes, conformers and spins, with the learned potential OrbMol-v2, 2 runs (3 to 4 atoms): 15 to 27 s each on 4 vCPUs (AMD EPYC).", "ωB97X-D3(BJ) relaxations of a neutral species, with its vibrations, and its single points in four functionals and with spin–orbit coupling, and its ions at that structure, its Hartree–Fock orbitals and its dipole in small fields, in PySCF, 5 runs (1 to 4 atoms): 14 to 951 s each on 4 vCPUs (AMD EPYC, Intel Xeon).", "CCSD(T) in a quadruple-zeta basis, in PySCF, 6 runs (4 atoms): 120 to 940 s each on 16 vCPUs (AMD EPYC, Intel Xeon).", "search over the ions' shapes, conformers and spins, with the learned potential OrbMol-v2, 3 runs (3 to 4 atoms): 19 to 33 s each on 4 vCPUs (AMD EPYC).", "ωB97X-D3(BJ) relaxations of a cation, with its vibrations, and its single points in four functionals and with spin–orbit coupling, in PySCF, 5 runs (1 to 4 atoms): 7 to 919 s each on 4 vCPUs (AMD EPYC).", "ωB97X-D3(BJ) relaxations of an anion, with its vibrations, and its single points in four functionals and with spin–orbit coupling, in PySCF, 5 runs (1 to 4 atoms): 10 to 1,482 s each on 4 vCPUs (AMD EPYC, Intel Xeon).", "CCSD(T) in a quadruple-zeta basis, in PySCF, 12 runs (3 atoms): 111 to 401 s each on 8 vCPUs (AMD EPYC, Intel Xeon).", "CCSD(T) in a quadruple-zeta basis, in PySCF, 6 runs (1 atoms): 5 to 10 s each on 4 vCPUs (AMD EPYC)."]}